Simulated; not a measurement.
{"formula": "YAu6Sn", "space_group": "C2/m", "property": "Mössbauer parameters", "of": {"nucleus": "119Sn"}, "method": {"name": "r²SCAN", "program": "dft", "known_error": "In our tests its isomer shifts missed 27 measured ones by 0.12 mm/s on average, and its splittings were typically a quarter off, and too large for tin(II)."}, "notes": ["The parameters are for atoms at rest. Velocities are for the γ ray of 23.87 keV. The splitting has the sign of eQVzz, for the excited level's tabulated quadrupole moment Q of −132 mb (Stone, IAEA, INDC(NDS)-0833, 2021).", "The isomer shift is against CaSnO₃ or SnO₂, from the density at the nucleus by a straight line that is fitted to the measured shifts of 27 sites. How well it ranks similar crystals hasn't been tested.", "Spin–orbit coupling is left out, which can move the gradients at and beside Au and Sn. In our tests it moved some heavy elements' by next to nothing, and Bi's in Bi₂Se₃ by over half.", "Where the asymmetry is near 1, the signs and Vzz's axis say little."], "values": {"sites": {"Sn": {"isomer_shift_mm_per_s": 2.26, "quadrupole_splitting_mm_per_s": 0.5, "Vzz_1e21_V_per_m2": 5.3, "asymmetry": 0.98}}}, "structure": {"cell": {"a": 9.352, "b": 4.458, "c": 8.291, "beta": 116.43}, "sites": [["Y", "2a", 0, 0, 0], ["Au", "4i", 0.2497, 0, 0.383], ["Au", "4i", 0.2581, 0, 0.8676], ["Au", "4i", 0.4871, 0, 0.2437], ["Sn", "2c", 0, 0, 0.5]], "relaxed_in": "r²SCAN", "starting_structure": "a calculated one from the Alexandria database"}, "ground_state": {"method": "r²SCAN", "program": "dft", "energy_above_hull_meV_per_atom": 51, "magnetic_order": "none"}, "notes_on_the_results": {"notes": ["At Sn the asymmetry is so near 1 that the quadrupole splitting and Vzz have no sign.", "By Löwdin's projections, Sn's valence shell holds 1.70 s and 2.95 p electrons, of which the p orbital along the axis of Vzz holds 0.91 electrons, and the two across it 1.02 each on average. These counts move charge from anions to cations, so they compare only between sites with like neighbours, and to about 0.03 electron. In our tests an imbalance of under 0.2 electron followed the gradient poorly. In a few test crystals an s electron was worth about +3.6 mm/s of shift, and a p electron −0.4."]}, "run_times": {"this_property": ["r²SCAN single point with electric field gradients, 2 runs (8 atoms): 13 s (1,176 k-points) and 30 s (2,592 k-points) on 16 vCPUs (AMD EPYC).", "r²SCAN single point (8 atoms, 576 k-points): 21 s on 16 vCPUs (AMD EPYC).", "Together these used 17 vCPU-minutes."]}}